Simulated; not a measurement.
{"formula": "TaMnRu2", "space_group": "P4/mmm", "property": "Bader charges", "method": {"name": "r²SCAN, with Bader's analysis of the density", "program": "our DFT code", "known_error": "In our tests on over 100 crystals, our DFT code's and VASP's mean charges of an element differed by 0.01 e in the median, and by about 0.3 e at most, in perchlorates, where our DFT code's match a calculation with all the electrons."}, "notes": ["A Bader charge is not an oxidation state: in a salt it's usually smaller, and in an alloy it also counts how the atoms share the space.", "Our own script averages the atoms' charges, and gives any maximum of the density on a bond between two like atoms of a non-metal or metalloid to those atoms.", "Electrons between the atoms, as in an electride, count as an atom's unless the density has a maximum there.", "The values leave out spin–orbit coupling.", "The remaining notes are on the crystal's structure and ground state.", "A non-collinear magnetic order, of which none was calculated, may be lower.", "r²SCAN can give a metal moments that are too large, or that the real one lacks, and can choose the wrong order."], "values": {"mean_charges_e": {"Ta": 1.35, "Mn": 0.69, "Ru": -1.02}, "mean_basin_volumes_Å3": {"Ta": 12.7, "Mn": 10.9, "Ru": 17.9}}, "structure": {"cell": {"a": 3.129, "c": 6.062}, "sites": [["Ta", "1a", 0, 0, 0], ["Mn", "1b", 0, 0, 0.5], ["Ru", "2h", 0.5, 0.5, 0.251]], "relaxed_in": "r²SCAN", "starting_structure": "a calculated one from the Open Quantum Materials Database"}, "ground_state": {"method": "r²SCAN", "program": "our DFT code", "energy_above_hull_meV_per_atom": 15, "magnetic_order": "antiferromagnetic"}, "notes_on_the_results": {"notes": ["The remaining notes are on the crystal's structure and ground state.", "The crystal lies 15 meV per atom above another structure of this formula, one from the Materials Project in space group Fm-3m."]}, "run_times": {"this_property": ["Our DFT code, r²SCAN single point with Bader charges (16 atoms, 384 k-points, spin-polarised): 47 s on 16 vCPUs (AMD EPYC)."]}}